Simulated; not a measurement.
{"step": "NO* → N* + O*", "face": "tetragonal MoSi₂(110)", "about": "Part of a network of reactions for the thermal atomic layer deposition of MoSi2 on itself. The slab was cut from the crystal at rev-vdW-DF2's lattice (a = 3.215, c = 7.867 Å), and is 6.8 Å thick, with its lowest 50% of atoms held and Mo and Si outermost. In rev-vdW-DF2 its surface energy is 8% above that of the lowest face that was tried, (112), at chemical potentials midway between those of the film's equilibria with its two neighbouring solids. In rev-vdW-DF2's tests of this slab with Cl, CO and an adatom, a finer k-mesh than the energies' moved an energy of adsorption by up to 0.005 eV (0.2%), a wider cell (where the site was the same) by 0.007 eV (0.3%), and more held layers by 0.04 eV (2.1%), where the percentages are of those energies' mean size. The film is taken to be this form of the crystal, though it may grow in another, or be amorphous.", "method": "Plane-wave PAW DFT in our DFT code. rev-vdW-DF2 made the structures and vibrations, from starts that learned potentials proposed, and r²SCAN+rVV10, optB88-vdW and RPBE are single points on those structures. optB88-vdW is close kin to rev-vdW-DF2, so their agreement shows little, and RPBE has no dispersion, so it binds large fragments too weakly. A star marks what is adsorbed. Each fragment is alone in its cell on a clean face, where a film that grows is crowded and rough. Energies are electronic, with no zero-point energy unless they say so. The slab is Mo28Si56, with its lowest 42 atoms held, in a cell of 1.25 nm² by 22.5 Å, with a dipole correction. Its k-mesh is 2×2 shifted for structures and 3×3 for energies, which are extrapolated from a Gaussian smearing of 0.2 eV. Each energy had a search for lower electronic states. rev-vdW-DF2's also tested for a magnet, and the other methods have spin only where it found one. Wavenumbers are with the slab held still, so by the reduced mass the stretch of a bond to one of its atoms is too low, by up to about half where that atom is much the lighter. Reactants and products are each at their lowest found, and apart, from runs that aren't among those timed here. Atoms count as bonded within 1.22 times the sum of their covalent radii plus 0.1 Å, and hollows of different stacking aren't told apart.", "search": "The learned potential PET-MAD began 18 scans and 40 guesses with the bonds half made, and refined the lowest, which it also tried at 24 other places. Another learned potential climbed from 32 copies of the lowest tops. DFT tried 3 of the lowest paths, and a lower one may exist. Moves between sites and conformers are taken to be faster than the step. One calculator jumped between all these structures, which is the likely cause of any warning on its trajectory's energy.", "known_errors": ["Against 15 barriers of small molecules on Ru, Rh, Ir and NiAl, derived from measurements (three are those of functionals that match molecular beams, one of them RPBE), the mean absolute error was 0.41 eV (46% of the mean size) in rev-vdW-DF2, 0.50 (55%) in r²SCAN+rVV10, 0.35 (39%) in optB88-vdW and 0.16 (18%) in RPBE. On average rev-vdW-DF2 put the 7 from the gas 0.56 eV (77%) too low, the 5 splittings on the surface 0.29 eV (31%) too low and the 3 recombinations 0.28 eV (22%) too high. In rev-vdW-DF2, 29 differences between them of over 0.2 eV (0.87 on average) were 58% off, and 86% had the right sign. So rev-vdW-DF2 missed our pass mark (0.2 eV and 25%, with differences under 50% off and 85% right in sign). RPBE met it. Trends between faces are barely tested. No measured case had a halogen, a precursor or a large ligand, or was on Mo or a silicide.", "A random 162 steps were searched again on PET-MAD alone, about three times as hard and from another seed. In rev-vdW-DF2 its top was over 0.1 eV lower (about 14% of a typical barrier) in 24, and that much higher in 11. Only 10 of the lower ones were converged saddles that lead to the products, and those were at most 0.5 eV lower.", "As a test of the program alone, VASP made r²SCAN+rVV10 single points on the same structures for 1099 steps of smaller fragments without spin. Its barriers differed from our DFT code's by a mean 0.004 eV (0.6% of their mean size), and by at most 0.03."], "outcome": "The top is a saddle that was converged on DFT's forces, with a negative curvature along its mode. DFT relaxations from its two sides gave the structures before and after it. Those could stop at 0.05 eV/Å, so either may be a shelf and no true minimum.", "top_above_the_reactants_eV": {"rev-vdW-DF2": 0.02, "r²SCAN+rVV10": 0.04, "optB88-vdW": 0.0, "RPBE": 0.03, "range": "0.04 eV, of values near zero (0.04 eV without RPBE)"}, "reaction_energy_eV": {"rev-vdW-DF2": -2.56, "r²SCAN+rVV10": -2.82, "optB88-vdW": -2.62, "RPBE": -2.47, "range": "0.35 eV, 13% of their mean size (0.26 eV without RPBE)", "signs": "agree"}, "rates": {"about": "By transition-state theory, at kT/h over the highest in free energy of the top and the two sides, with no tunnelling, diffusion or count of equivalent paths. Where two fragments meet, a constant is per site, and is to be multiplied by both coverages. The adsorbate's atoms vibrate harmonically on a rigid slab, with imaginary modes and those under 50 cm⁻¹ raised to that, which understates the entropy of what is loosely bound.", "°C": [200, 300, 400], "forward": {"rev-vdW-DF2_zero_point_change_to_the_top_eV": -0.03, "rev-vdW-DF2_prefactor_over_the_top_at_300_°C_per_s": "7.5e+12", "log10_rate_constant_per_s": {"rev-vdW-DF2": [12.9, 12.9, 13.0], "r²SCAN+rVV10": [12.7, 12.8, 12.8], "optB88-vdW": [13.0, 13.1, 13.1], "RPBE": [12.8, 12.8, 12.9], "range": [0.3, 0.3, 0.3], "range_without_RPBE": [0.3, 0.3, 0.3]}}, "backward": {"rev-vdW-DF2_zero_point_change_to_the_top_eV": -0.01, "rev-vdW-DF2_prefactor_over_the_top_at_300_°C_per_s": "4.0e+12", "log10_rate_constant_per_s": {"rev-vdW-DF2": [-14.7, -10.0, -6.6], "r²SCAN+rVV10": [-17.7, -12.4, -8.6], "optB88-vdW": [-15.3, -10.4, -6.9], "RPBE": [-13.9, -9.3, -6.0], "range": [3.8, 3.1, 2.6], "range_without_RPBE": [3.0, 2.4, 2.0]}}}, "in_rev-vdW-DF2": {"apart": {"NO*": "N to 1 Mo and 1 Si; O to 1 Mo and 1 Si", "N*": "N to 2 Mo and 2 Si", "O*": "O to 1 Mo and 2 Si"}, "along_the_path": {"before": {"eV_against_the_top_on_the_structures_mesh": -0.02, "parting_N1–O2_Å": 1.52, "bonded": "N to 1 Mo and 1 Si; O to 1 Mo and 1 Si"}, "top": {"eV_against_the_top_on_the_structures_mesh": 0.0, "parting_N1–O2_Å": 1.66, "bonded": "N to 1 Mo and 1 Si; O to 1 Mo and 1 Si"}, "after": {"eV_against_the_top_on_the_structures_mesh": -2.32, "parting_N1–O2_Å": 2.95, "bonded": "N to 1 Mo and 2 Si; O to 1 Mo and 1 Si"}}, "at_the_top": {"bonds_to_the_slab_Å": {"N1–Si(s)": [1.79], "N1–Mo(s)": [2.04], "O2–Si(s)": [1.77], "O2–Mo(s)": [2.14]}, "own_bonds_Å": {"N1–O2": 1.66}, "bader_charge_e": -2.04, "bader_charges_e": {"N1": -1.03, "O2": -1.01}, "work_function_eV": {"clean": 4.45, "with_it": 4.71}, "d_band_centre_of_the_bonded_atoms_when_clean_eV": -0.11, "largest_move_of_a_slab_atom_Å": 0.3, "wavenumbers_cm-1": "326i 282 380 487 507 616", "structure_Å": "N1 0.00 0.00 1.26; O2 1.59 -0.43 1.38; Si(s) -0.72 -1.16 0.09; Mo(s) 1.13 1.10 -0.04; Si(s) 1.98 -1.63 0.12"}}, "run_times": ["a search for a fragment's poses with the learned potential PET-MAD (86 atoms): 148 s on 16 vCPUs (Intel Xeon).", "a search for a step's saddles with the learned potential PET-MAD (86 atoms): 743 s on 16 vCPUs (AMD EPYC).", "rev-vdW-DF2 search for a saddle and its ends in our DFT code, with the learned potential PET-MAD choosing the steps, 2 runs (86 atoms): 340 to 608 s each on 16 vCPUs (AMD EPYC, Intel Xeon).", "rev-vdW-DF2 relaxation of a slab in our DFT code (84 atoms): 23 s on 16 vCPUs (AMD EPYC).", "rev-vdW-DF2 single point on a slab in our DFT code, with a search for lower electronic states, 3 runs (84 to 86 atoms): 35 to 409 s each on 16 vCPUs (AMD EPYC, Intel Xeon).", "r²SCAN+rVV10 single point on a slab in our DFT code, with a search for lower electronic states, 2 runs (84 to 86 atoms): 102 to 251 s each on 16 vCPUs (AMD EPYC, Intel Xeon).", "optB88-vdW single point on a slab in our DFT code, with a search for lower electronic states, 2 runs (84 to 86 atoms): 35 to 63 s each on 16 vCPUs (Intel Xeon).", "RPBE single point on a slab in our DFT code, with a search for lower electronic states, 2 runs (84 to 86 atoms): 79 to 101 s each on 16 vCPUs (Intel Xeon).", "searches for saddles and their ends with a learned potential, and not DFT (86 atoms): 12 s on one shared H100.", "rev-vdW-DF2 force constants of an adsorbate by finite differences in our DFT code (86 atoms): 259 s on 16 vCPUs (Intel Xeon)."]}